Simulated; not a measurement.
{"formula": "C11H19ClN2Pd", "space_group": "P-1", "property": "refractive index and optical absorption", "method": {"name": "r²SCAN+rVV10 by independent particles, moved to HSE06's gap, without excitons, local fields, phonons or spin–orbit coupling", "program": "dft", "known_error": "In our tests on three crystals of molecules or rare-gas atoms the refractive index was 6 to 9% too high, partly because their relaxed cells are denser than the measured ones."}, "notes": ["If this gap lies between the filled and the empty d levels of Pd, excitations within that shell can absorb light far below it.", "The onsets rest on HSE06's gap, which is too narrow in such crystals, and leave out excitons, which lower a real edge and so take back much of that error, or reverse it. In our two tests, that gap lay 0.3 and 0.4 eV above the measured edge of absorption.", "Coordinates of k are in the reciprocal axes of the conventional cell.", "The remaining notes are on the crystal's structure and ground state.", "In a crystal of molecules, the gap in r²SCAN+rVV10 was typically 35 to 45% narrower than by G₀W₀ in our tests."], "structure": {"cell": {"a": 7.688, "b": 8.198, "c": 10.283, "alpha": 90.22, "beta": 86.87, "gamma": 66.58}, "sites": [["N", "2i", 0.0723, 0.2295, 0.3966], ["N", "2i", 0.1894, 0.3186, 0.1657], ["H", "2i", 0.0403, 0.8577, 0.8574], ["H", "2i", 0.0664, 0.6761, 0.424], ["H", "2i", 0.1246, 0.0932, 0.0056], ["H", "2i", 0.1445, 0.9264, 0.12], ["H", "2i", 0.1329, 0.6568, 0.203], ["H", "2i", 0.1352, 0.0614, 0.6953], ["H", "2i", 0.1706, 0.3416, 0.0686], ["H", "2i", 0.3036, 0.584, 0.5203], ["H", "2i", 0.2665, 0.5787, 0.0538], ["H", "2i", 0.3144, 0.3626, 0.5324], ["H", "2i", 0.3371, 0.3801, 0.3093], ["H", "2i", 0.3853, 0.046, 0.1509], ["H", "2i", 0.3761, 0.6286, 0.1864], ["H", "2i", 0.3687, 0.6664, 0.8323], ["H", "2i", 0.3986, 0.8132, 0.5704], ["H", "2i", 0.4371, 0.4427, 0.6412], ["H", "2i", 0.4542, 0.8494, 0.3319], ["H", "2i", 0.4068, 0.8644, 0.8177], ["H", "2i", 0.4652, 0.7403, 0.9617], ["Pd", "2i", 0.0776, 0.5609, 0.7116], ["C", "2i", 0.0469, 0.2136, 0.5252], ["C", "2i", 0.1081, 0.0682, 0.1088], ["C", "2i", 0.1604, 0.066, 0.5911], ["C", "2i", 0.2176, 0.0992, 0.329], ["C", "2i", 0.2385, 0.1272, 0.1855], ["C", "2i", 0.2739, 0.5741, 0.1598], ["C", "2i", 0.3093, 0.4793, 0.5872], ["C", "2i", 0.3069, 0.9305, 0.5219], ["C", "2i", 0.3364, 0.383, 0.2027], ["C", "2i", 0.337, 0.9487, 0.3892], ["C", "2i", 0.4644, 0.7302, 0.8557], ["Cl", "2i", 0.2422, 0.3246, 0.8422]], "relaxed_in": "r²SCAN+rVV10", "starting_structure": "a measured one from the Crystallography Open Database"}, "values": {"refractive_index_at_long_wavelengths": 1.78, "electronic_permittivity": 3.16, "refractive_index_at_589_nm": 1.82, "refractive_index_at_589_nm_by_polarisation": {"at 35° from a": 1.66, "at 26° from c": 1.88, "at 52° from b": 1.92}, "birefringence_at_long_wavelengths": 0.226, "birefringence_at_589_nm": 0.26, "abbe_number": 23, "onset_of_direct_absorption_at_1_per_μm_eV": 3.9, "onset_above_band_gap_eV": 0.13, "onset_of_direct_absorption_at_10_per_μm_eV": 4.13, "direct_absorption_at_589_nm_per_μm": 0, "efficiency_of_an_ideal_solar_cell_0.5_μm_thick_by_direct_absorption_percent": 0.1}, "ground_state": {"method": "r²SCAN+rVV10", "program": "dft", "energy_above_hull_meV_per_atom": 135, "magnetic_order": "none"}, "notes_on_the_results": {"notes": ["Every transition is moved up by 1.08 eV, which makes the least direct gap 3.89 eV, as in HSE06. The band gap in HSE06 is 3.78 eV, and without phonons nothing is absorbed between the two.", "The transition across r²SCAN+rVV10's least direct gap, at the zone-boundary point k = (0, 0, 0.5), is forbidden or nearly so: its Kane energy 2|p|²/m is under 0.01 eV. The first transition at that point whose mean Kane energy is 1 eV or more lies 1.55 eV higher.", "Some polarisation reaches 1 per μm at 3.89 eV, and at 4.18 eV all of them do, a spread of 0.29 eV. The first polarisation lies at 38° from c and the last at 30° from a, 80° apart.", "Up to 11 eV, the mean ε₂, smoothed by 0.1 eV, has peaks of 1.8 at 4.3 eV, 2.8 at 5.6 eV and 3.3 at 7.0 eV.", "The remaining notes are on the crystal's structure and ground state.", "Its volume ends 8% smaller than in the measured structure from which it began. The calculation leaves out thermal and zero-point expansion."]}, "run_times": {"this_property": ["HSE06 single point with band energies (68 atoms, 18 k-points, bands at 6 k-points): 68 s on 32 vCPUs (Intel Xeon).", "r²SCAN+rVV10 single point with independent-particle optics (68 atoms, 40 k-points, 260 bands, k·p interpolation between the k-points): 41 s on 16 vCPUs (AMD EPYC).", "r²SCAN+rVV10 single point with independent-particle optics (68 atoms, 40 k-points, 1 k-point for the optics, 102 empty bands): 26 s on 16 vCPUs (AMD EPYC).", "Together these used 54 vCPU-minutes."]}}